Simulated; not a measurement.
{"formula": "Ni3Sn(PO4)4", "space_group": "Pm", "property": "magnetic ground state among collinear orders", "method": {"name": "r²SCAN+U (U = 2.4 eV on Ni)", "program": "dft", "known_error": "On oxides and halides with a U in our tests, it told rightly whether a magnet has a net moment or is an antiferromagnet in 158 of 184, missed measured ordered moments by 0.3 μB on average, and gave an order to 10 of 11 that really have none. Its competing phases and elements may have used any of our builds. Put on one zero, their energies agreed within 0.13 meV per atom in nine of ten, but about one magnetic run in fifty ended in another state."}, "notes": ["The moments are spins alone, and a site's is that within a sphere whose radius is about 0.4 of its atom's shortest bond.", "A label such as Ni1 counts that element's sites, in the structure's order.", "The values with spin–orbit coupling rest on a further run, with no atom moved and the spins started along c. All the others leave it out.", "The polarisation is averaged over about 0.1 eV."], "caution": "Some of these results are doubtful; see the notes after them.", "values": {"magnetic_order": "ferromagnetic", "kind_of_order_is_decided_in_this_method": false, "net_moment_μB_per_formula_unit": 4.0, "magnetisation_T": 0.18, "site_moments_μB": {"Ni1": 1.38, "Ni2": 1.66, "Ni3": 1.38, "O2": -0.14, "O3": -0.11, "O4": -0.04, "O6": -0.04, "O8": -0.07, "O12": -0.06}, "spin_polarisation_at_fermi_level_percent": 100, "whole_band_gap_of_the_insulating_spin_eV": 3.18, "with_spin_orbit": {"sizes_of_spin_moments_μB": {"Ni": {"from": 1.37, "to": 1.66}}, "net_spin_moment_μB_per_formula_unit": 4.0}, "without_it_on_the_same_k_points": {"sizes_of_spin_moments_μB": {"Ni": {"from": 1.38, "to": 1.66}}, "net_spin_moment_μB_per_formula_unit": 4.0}, "list_of_orders": [{"order": "parallel spins", "energy_meV_per_magnetic_atom": 0}, {"order": "spins opposed in none of the Ni1–Ni3 pairs at 3.75 Å, none at 3.77 Å, half of the Ni1–Ni2 pairs at 5.16 Å and none of the Ni2–Ni3 pairs at 5.29 Å", "energy_meV_per_magnetic_atom": 3.2}, {"order": "spins opposed in none of the Ni1–Ni3 pairs at 3.75 Å, none at 3.77 Å, half of the Ni1–Ni2 pairs at 5.16 Å and all of the Ni2–Ni3 pairs at 5.29 Å", "energy_meV_per_magnetic_atom": 15.7}, {"order": "spins opposed in all of the Ni1–Ni3 pairs at 3.75 Å, none at 3.77 Å, none of the Ni1–Ni2 pairs at 5.16 Å and none of the Ni2–Ni3 pairs at 5.29 Å", "energy_meV_per_magnetic_atom": 22}]}, "structure": {"cell": {"a": 4.767, "b": 5.743, "c": 9.725, "beta": 90.31}, "sites": [["Ni", "1a", 0, 0, 0], ["Ni", "1a", 0.3618, 0, 0.5012], ["Ni", "1b", 0.5039, 0.5, 0.9535], ["Sn", "1b", 0.8695, 0.5, 0.4491], ["P", "1a", 0.5467, 0, 0.821], ["P", "1a", 0.8175, 0, 0.3088], ["P", "1b", 0.0533, 0.5, 0.128], ["P", "1b", 0.3084, 0.5, 0.6439], ["O", "1a", 0.1265, 0, 0.3377], ["O", "1a", 0.2291, 0, 0.8401], ["O", "1a", 0.5964, 0, 0.6673], ["O", "1a", 0.7536, 0, 0.1565], ["O", "1b", 0.1179, 0.5, 0.2836], ["O", "1b", 0.259, 0.5, 0.7964], ["O", "1b", 0.6211, 0.5, 0.6141], ["O", "1b", 0.7356, 0.5, 0.1135], ["O", "2c", 0.1549, 0.2939, 0.5673], ["O", "2c", 0.2024, 0.2906, 0.0587], ["O", "2c", 0.6629, 0.2084, 0.3838], ["O", "2c", 0.6989, 0.2084, 0.893]], "relaxed_in": "r²SCAN+U (U = 2.4 eV on Ni)", "starting_structure": "a calculated one from the Alexandria database"}, "ground_state": {"method": "r²SCAN+U", "program": "dft", "energy_above_hull_meV_per_atom": 98}, "notes_on_the_results": {"notes": ["By their coarse meshes of k-points, the list's energies can be several meV off.", "In r²SCAN the crystal comes out antiferromagnetic instead.", "The magnetic order is undecided, since the lowest states are too close to rank with confidence. The values are for one of them.", "This is the lowest state found from 25 collinear starts. The list's distances and energies, per Ni, are from rougher runs with fewer k-points, on the structure relaxed from parallel spins. The list leaves out further states, from +18.1 up.", "The electrons with a U may settle in several states, and this is the lowest that a search found in this cell.", "The ground state's Fermi level lies about 0.5 eV below a gap of about 2.4 eV, with 2 holes between them for every 24 atoms. It is a half-metal, with its gap in the minority spin.", "The crystal comes out as a metal with its U, which suits insulators: a U favours moments, and an order of charges or orbitals that would open a gap can be missed."]}}